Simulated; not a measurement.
{"formula": "AgBO2", "space_group": "I-42d", "property": "Seebeck coefficient against doping and temperature", "of": {"carriers": "electrons"}, "method": {"name": "Boltzmann equation at a constant relaxation time, on r²SCAN's bands with spin–orbit coupling", "program": "The DFT code and BoltzTraP2 26.3.1", "known_error": "In our only tests with gaps over 1 eV in r²SCAN, on three oxides and TiCoSb, whose gaps reach 2.2 eV, it fell short of all 14 measured coefficients, typically by a third."}, "notes": ["BoltzTraP2 interpolated the bands from 163 k-points that symmetry leaves distinct, and misses further points near the edges by about 1 meV.", "Each mass is that of one parabolic band with as many electrons and the same conductivity or Seebeck coefficient.", "The values without an axis are for grains of all orientations side by side.", "While one sign of carrier conducts, the coefficient depends on how the relaxation time changes with energy, and not on its length. The second set of values has scattering in proportion to the density of states, which in doped crystals missed measurements by more, nearly always falling short, and sometimes had the wrong sign.", "The highest power factor is sought among the dopings of 10¹⁷ to 10²¹ per cm³ that give the coefficient the carriers' own sign, and leave the Fermi level within 0.5 eV of the gap.", "Doping only moves the Fermi level in the static crystal's bands, which is crude at 10²¹ per cm³. Phonon drag and polarons are left out, and whether the crystal can be so doped or so heated isn't calculated.", "The remaining notes are on the crystal's structure and ground state.", "r²SCAN puts Cu's and Ag's filled d levels too high, so such a compound's gap is typically 0.8 to 1.5 eV too narrow, and can close."], "caution": "Some of these results are doubtful; see the notes after them.", "structure": {"cell": {"a": 4.671, "c": 6.761}, "sites": [["Ag", "4a", 0, 0, 0], ["B", "4b", 0, 0, 0.5], ["O", "8d", 0.4108, 0.25, 0.125]], "relaxed_in": "r²SCAN", "starting_structure": "a guess, made by putting other elements into a known structure and scaling its cell"}, "values": {"net_doping_per_cm3": [1e+18, 1e+19, 1e+20, 1e+21], "seebeck_coefficient_microvolt_per_K": {"300 K": [-400, -210, -67, null], "600 K": [-491, -295, -122, null], "900 K": [-545, -348, -165, null]}, "seebeck_coefficient_with_scattering_by_density_of_states_microvolt_per_K": {"300 K": [-350, -166, -43, null], "600 K": [-441, -248, -86, null], "900 K": [-494, -298, -121, null]}, "seebeck_coefficient_by_axis_microvolt_per_K": {"a": {"300 K": [-400, -209, -67, null], "600 K": [-490, -295, -122, null], "900 K": [-544, -347, -164, null]}, "c": {"300 K": [-400, -210, -68, null], "600 K": [-492, -296, -124, null], "900 K": [-546, -350, -167, null]}}, "conductivity_over_relaxation_time_1e18_per_ohm_m_s": {"300 K": [0.057, 0.57, 5.4, null], "600 K": [0.056, 0.55, 5.4, null], "900 K": [0.054, 0.54, 5.2, null]}, "conductivity_over_relaxation_time_by_axis_1e18_per_ohm_m_s": {"a": {"300 K": [0.061, 0.61, 5.8, null], "600 K": [0.059, 0.59, 5.7, null], "900 K": [0.057, 0.57, 5.5, null]}, "c": {"300 K": [0.05, 0.5, 4.8, null], "600 K": [0.049, 0.49, 4.8, null], "900 K": [0.048, 0.48, 4.7, null]}}, "undoped_seebeck_coefficient_microvolt_per_K": {"900 K": -773}, "undoped_seebeck_coefficient_with_scattering_by_density_of_states_microvolt_per_K": {"900 K": -894}, "undoped_seebeck_coefficient_by_axis_microvolt_per_K": {"a": {"900 K": -782}, "c": {"900 K": -751}}, "undoped_conductivity_over_relaxation_time_1e18_per_ohm_m_s": {"900 K": 0.00055}, "undoped_conductivity_over_relaxation_time_by_axis_1e18_per_ohm_m_s": {"a": {"900 K": 0.00057}, "c": {"900 K": 0.00049}}, "undoped_carriers_of_each_sign_per_cm3": {"900 K": 9300000000000000.0}, "fermi_level_above_the_conduction_band_bottom_eV": {"300 K": [-0.05, 0.01, 0.15, null], "600 K": [-0.17, -0.04, 0.14, null], "900 K": [-0.3, -0.11, 0.11, null]}, "conductivity_mass_in_electron_masses": {"300 K": [0.49, 0.49, 0.52, null], "600 K": [0.51, 0.51, 0.53, null], "900 K": [0.52, 0.52, 0.54, null]}, "seebeck_mass_in_electron_masses": {"300 K": [0.48, 0.48, 0.49, null], "600 K": [0.49, 0.49, 0.5, null], "900 K": [0.5, 0.5, 0.5, null]}, "highest_power_factor_over_relaxation_time_1e10_W_per_m_K2_s": {"300 K": 2.9, "600 K": 8.0, "900 K": 15}, "doping_at_that_power_factor_per_cm3": {"300 K": 3e+19, "600 K": 9e+19, "900 K": 2e+20}, "seebeck_coefficient_at_that_power_factor_microvolt_per_K": {"300 K": -132, "600 K": -132, "900 K": -134}, "gap_of_these_bands_eV": 1.66}, "ground_state": {"method": "r²SCAN", "program": "dft", "energy_above_hull_meV_per_atom": 133, "magnetic_order": "none"}, "notes_on_the_results": {"notes": ["The bands have a gap of 1.66 eV, against a gap of 1.73 eV without spin–orbit coupling.", "Within 0.3 eV of their bottom, the conduction bands have minima at Γ (one valley).", "The undoped values hang on the gap, and the coefficient above all on the assumption that electrons and holes have the same relaxation time. At 900 K they hold only for a perfect crystal, since a real one's defects can outnumber so few carriers. At 900 K the coefficient can be tens of μV/K off, since the sums count no state over 18 kT from the Fermi level. At 300 and 600 K the gap is too wide for the sums to give them.", "A null Seebeck coefficient at one doping is where the Fermi level would lie over 0.5 eV beyond the gap, which wasn't calculated.", "The remaining notes are on the crystal's structure and ground state.", "The crystal's relaxation moved far from the starting structure.", "Another structure of this formula, one from the Materials Project in space group Pbcn, lies 133 meV per atom below the crystal."]}, "run_times": {"this_property": ["r²SCAN+SOC single point with band energies, 2 runs (8 atoms, 5×5×5 k-mesh): 6 s (bands at 125 k-points) and 7 s (bands at 59 k-points) on 16 vCPUs (AMD EPYC).", "r²SCAN+SOC single point with band energies (8 atoms, 5×5×5 k-mesh, bands at 19 k-points): 20 s on 4 vCPUs (Intel Xeon).", "BoltzTraP2, band interpolation and Boltzmann transport (8 atoms, 12 bands, 163 irreducible k-points): 11 s on 4 vCPUs (Intel Xeon).", "BoltzTraP2, band interpolation and search for valleys (8 atoms, 12 bands, 163 irreducible k-points): 5 s on 4 vCPUs (Intel Xeon).", "Together these used 5.9 vCPU-minutes."]}}